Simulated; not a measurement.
{"material": "Cr on InAs(001)", "family": "semiconductors under one contact", "design": {"semiconductor": "InAs", "face": "(001)", "contact": "Cr"}, "name": "Cr on InAs(001)", "semiconductor": "InAs", "semiconductor_face": "(001)", "contact": "Cr", "contact_structure": "bcc", "contact_space_group": "Im-3m", "spin": "none, so any magnetic order is left out", "terminating_element": null, "segregated_element": null, "method": "Periodic cells of alternating semiconductor and contact, each with two interfaces and its own orientation of the contact, which takes the strain. The learned potential PET-MAD chose each cell's endings and arrangement. Our DFT code then relaxed all but the semiconductor's middle in r²SCAN (PAW, 480 eV). A barrier joins r²SCAN's Fermi level to the bulk's HSE06 band edges through the electrostatic potential in that middle, with spin–orbit coupling in the valence edge. It and the interface energy are means of the cell's two interfaces. The interface energy is against the bulk semiconductor and the strained contact, whose strain energy is the learned potential's, at the chemical potentials given, which are in the middle of any range that is left free, and against the pure element for any added atoms. That with no reservoir has each cell at the potentials that favour it least, of those that the two crystals allow. A relaxation has settled once its forces are under 0.12 eV/Å and the next step promises under 0.03 eV, or once they are under 0.35 eV/Å and two steps have gained under 0.03 eV.", "check_against_measurements": {"summary": "The calculated electron barriers were compared with 84 published values, for cleanly laid metals and a few silicides on 16 semiconductors, and their difference between two semiconductors under one contact was 0.42 eV off (root mean square), or 0.38 eV without two partly finished cases. Diamond, SiC, GaN and ZnO were then set aside, as their barriers had been 0.6 to 1.2 eV off in separate checks of changing the contact, and on the other eleven it was 0.30 eV off, against 0.58 eV for predicting none, with barriers that were 0.16 eV too low on average, and nearly 0.4 eV on ZnS, ZnTe and CdTe. The difference between two contacts on one III–V crystal was worse than predicting none, and so was that between two nitrides or other such compounds on Si or Ge. On Ge, counting a later comparison, six of the seven contacts that were calculated under 0.35 eV measure 0.49 to 0.60. The ordered alloys, InAs, GaSb, AlSb, AlP, BP, BAs, BeTe, CdSe, the polar faces of CdS, compound contacts on any of these but Si and Ge, hole barriers, interface energies and the effect of changing the face are unchecked.", "properties": {"electron barrier": {"bar": "missed, with an error in a change of 0.42 eV, against a bar of 0.40 and 1.50 for predicting no change, once two partly finished cases are counted", "least_change_taken_as_resolved": "0.45 eV"}}, "failed": {"a barrier's change between two contacts on one III–V crystal": "an error in a change of 0.22 eV, against a bar of 0.40 and 0.17 for predicting no change", "a barrier's change between two nitrides or other such compounds on Si or Ge": "an error in a change of 0.36 eV, against a bar of 0.40 and 0.26 for predicting no change"}}, "notes": ["arsenic's chemical potential is against its layers as r²SCAN relaxed them, which lie much further apart than in grey arsenic", "every interface is clean and at 0 K; the search lets the outer 3 to 4 Å of each crystal mix, which for a reactive metal can take up most or all of the contact, as that may be only 11 Å thick", "the search is short and can miss the lowest arrangement, and the barriers have no image lowering or band bending", "the k-mesh is shifted to leave out the zone's centre, so states at a band's very edge aren't sampled; a negative barrier means that the Fermi level lies in the band, and its size is rough", "VASP supplied the band edges' small steps from the k-mesh to the true extrema, and the spin–orbit shift"], "caution": "Some of these results are doubtful; see the notes after them.", "electron_barrier_eV": -0.39, "hole_barrier_eV": 0.64, "hse06_band_gap_eV": 0.25, "interface_energy_J_per_m2": 1.41, "interface_energy_with_no_reservoir_J_per_m2": 1.66, "values_are": "means over the cells", "cells_without_a_result": 0, "barrier_standard_error_eV": 0.13, "barrier_standard_error_is": "from these cells' scatter", "chemical_potentials_against_the_elements_eV": {"In": -0.39, "As": -0.39, "Cr": 0.0}, "cells": [{"contact_face": "(100)", "contact_strains_percent": [1.8, 1.8], "area_angstrom2": 74.6, "formula": "As38Cr71In32", "electron_barrier_eV": -0.26, "hole_barrier_eV": 0.51, "interface_energy_J_per_m2": 1.5, "rough_electron_barriers_at_the_semiconductors_upper_and_lower_faces_from_the_field_in_its_middle_eV": [-0.34, -0.18], "k_mesh": [4, 4, 1], "largest_force_eV_per_angstrom": 0.095, "relaxation_settled": true, "thickest_mixed_layer_angstrom": 0.0, "contact_atoms": 71, "contact_atoms_over_3.6_angstrom_from_the_semiconductors": 36, "structure_from_the_learned_potential": {"lattice_angstrom": [[8.638, 0.0, 0.0], [0.0, 8.638, 0.0], [0.159, 2.889, 37.223]], "species": ["Cr", "Cr", "Cr", "Cr", "Cr", "Cr", "Cr", "Cr", "Cr", "Cr", "Cr", "Cr", "Cr", "Cr", "Cr", "Cr", "Cr", "Cr", "Cr", "Cr", "Cr", "Cr", "As", "As", "As", "As", "As", "In", "In", "In", "In", "As", "As", "As", "As", "In", "In", "In", "In", "As", "As", "As", "As", "In", "In", "In", "In", "As", "As", "As", "As", "In", "In", "In", "In", "As", "As", "As", "As", "In", "In", "In", "In", "As", "As", "As", "As", "In", "In", "In", "In", "As", "As", "As", "As", "In", "In", "In", "In", "As", "As", "As", "As", "In", "In", "In", "In", "As", "As", "As", "As", "As", "Cr", "Cr", "Cr", "Cr", "Cr", "Cr", "Cr", "Cr", "Cr", "Cr", "Cr", "Cr", "Cr", "Cr", "Cr", "Cr", "Cr", "Cr", "Cr", "Cr", "Cr", "Cr", "Cr", "Cr", "Cr", "Cr", "Cr", "Cr", "Cr", "Cr", "Cr", "Cr", "Cr", "Cr", "Cr", "Cr", "Cr", "Cr", "Cr", "Cr", "Cr", "Cr", "Cr", "Cr", "Cr", "Cr", "Cr", "Cr", "Cr"], "cartesian_positions_angstrom": [[2.712, 7.585, -16.663], [8.472, 1.826, -16.641], [5.582, 1.829, -16.64], [5.592, 7.588, -16.634], [2.725, 1.826, -16.619], [5.587, 4.702, -16.585], [8.486, 7.579, -16.553], [2.713, 4.712, -16.591], [8.498, 4.706, -16.548], [1.288, 3.245, -15.348], [4.108, 3.253, -15.304], [1.279, 0.415, -15.273], [7.114, 6.091, -15.19], [6.997, 0.431, -15.181], [4.078, 6.219, -15.191], [7.043, 3.224, -15.155], [4.187, 0.387, -15.164], [1.313, 6.192, -15.114], [2.704, 7.616, -13.949], [5.719, 7.386, -13.924], [5.567, 1.855, -13.908], [8.532, 1.927, -13.859], [5.454, 4.703, -13.837], [0.008, 4.518, -13.739], [2.635, 1.912, -13.771], [8.438, 7.797, -13.62], [4.492, 0.148, -12.488], [2.242, 6.139, -11.77], [6.941, 2.118, -11.474], [6.459, 6.736, -11.36], [1.384, 1.906, -11.29], [6.521, 4.381, -10.052], [2.139, 4.151, -10.037], [2.066, 8.365, -9.954], [6.558, 0.141, -9.705], [4.344, 4.302, -8.48], [8.634, 4.352, -8.445], [4.235, 0.02, -8.415], [0.08, 8.605, -8.239], [4.311, 6.459, -6.913], [4.309, 2.178, -6.892], [0.006, 6.423, -6.823], [0.012, 2.207, -6.868], [6.478, 2.16, -5.344], [6.478, 6.478, -5.344], [2.16, 2.16, -5.344], [2.16, 6.478, -5.344], [6.478, 4.319, -3.818], [6.478, 0.0, -3.818], [2.16, 4.319, -3.818], [2.16, 0.0, -3.818], [0.0, 0.0, -2.29], [0.0, 4.319, -2.29], [4.319, 0.0, -2.29], [4.319, 4.319, -2.29], [0.0, 2.16, -0.764], [0.0, 6.478, -0.764], [4.319, 2.16, -0.764], [4.319, 6.478, -0.764], [2.16, 6.478, 0.764], [2.16, 2.16, 0.764], [6.478, 6.478, 0.764], [6.478, 2.16, 0.764], [2.16, 0.0, 2.29], [2.16, 4.319, 2.29], [6.478, 0.0, 2.29], [6.478, 4.319, 2.29], [4.319, 4.319, 3.818], [4.319, 0.0, 3.818], [0.0, 4.319, 3.818], [0.0, 0.0, 3.818], [4.319, 6.478, 5.344], [4.319, 2.16, 5.344], [0.0, 6.478, 5.344], [0.0, 2.16, 5.344], [6.454, 2.149, 6.838], [6.48, 6.498, 6.884], [2.183, 2.15, 6.838], [2.156, 6.498, 6.884], [2.183, 0.035, 8.425], [6.449, 0.034, 8.428], [2.164, 4.297, 8.417], [6.468, 4.296, 8.416], [-0.003, 3.439, 9.715], [-0.004, 0.355, 9.928], [4.316, 4.416, 9.956], [4.313, 0.253, 10.051], [2.646, 2.085, 11.966], [5.988, 2.086, 11.968], [2.64, 7.349, 11.985], [5.995, 7.352, 11.995], [-0.002, 4.758, 12.087], [-0.002, 1.913, 12.246], [5.773, 4.731, 12.318], [2.867, 4.733, 12.314], [0.002, 7.57, 12.346], [4.315, 0.405, 13.047], [7.259, 0.413, 13.467], [1.383, 0.408, 13.466], [4.32, 3.331, 13.486], [4.318, 6.093, 13.49], [7.248, 3.321, 13.689], [1.392, 3.323, 13.685], [7.233, 6.113, 13.707], [1.406, 6.113, 13.701], [5.749, 1.831, 14.865], [2.885, 7.612, 14.868], [5.751, 7.611, 14.873], [2.886, 1.831, 14.861], [-0.002, 1.836, 15.01], [-0.002, 4.719, 15.04], [5.757, 4.719, 15.027], [2.879, 4.719, 15.025], [-0.002, 7.604, 15.037], [1.446, 0.4, 16.323], [1.444, 6.169, 16.413], [1.444, 3.268, 16.411], [7.183, 0.399, 16.324], [7.187, 6.167, 16.431], [7.186, 3.269, 16.422], [4.316, 0.402, 16.266], [4.317, 6.173, 16.315], [4.316, 3.266, 16.323], [-0.007, 1.832, 17.819], [-0.007, 7.604, 17.823], [-0.004, 4.717, 17.811], [5.752, 1.827, 17.749], [5.749, 7.607, 17.766], [5.751, 4.72, 17.792], [2.88, 1.831, 17.736], [2.882, 7.606, 17.758], [2.877, 4.721, 17.798], [7.185, 3.274, 19.222], [7.192, 0.399, 19.21], [7.186, 6.164, 19.241], [4.314, 3.271, 19.193], [4.312, 0.401, 19.19], [4.318, 6.162, 19.155], [1.437, 3.268, 19.195], [1.438, 0.403, 19.221], [1.433, 6.17, 19.176]]}, "structure_relaxed_in_r2scan": {"lattice_angstrom": [[8.638, 0.0, 0.0], [0.0, 8.638, 0.0], [0.175, 2.876, 37.186]], "species": ["Cr", "Cr", "Cr", "Cr", "Cr", "Cr", "Cr", "Cr", "Cr", "Cr", "Cr", "Cr", "Cr", "Cr", "Cr", "Cr", "Cr", "Cr", "Cr", "Cr", "Cr", "Cr", "As", "As", "As", "As", "As", "In", "In", "In", "In", "As", "As", "As", "As", "In", "In", "In", "In", "As", "As", "As", "As", "In", "In", "In", "In", "As", "As", "As", "As", "In", "In", "In", "In", "As", "As", "As", "As", "In", "In", "In", "In", "As", "As", "As", "As", "In", "In", "In", "In", "As", "As", "As", "As", "In", "In", "In", "In", "As", "As", "As", "As", "In", "In", "In", "In", "As", "As", "As", "As", "As", "Cr", "Cr", "Cr", "Cr", "Cr", "Cr", "Cr", "Cr", "Cr", "Cr", "Cr", "Cr", "Cr", "Cr", "Cr", "Cr", "Cr", "Cr", "Cr", "Cr", "Cr", "Cr", "Cr", "Cr", "Cr", "Cr", "Cr", "Cr", "Cr", "Cr", "Cr", "Cr", "Cr", "Cr", "Cr", "Cr", "Cr", "Cr", "Cr", "Cr", "Cr", "Cr", "Cr", "Cr", "Cr", "Cr", "Cr", "Cr", "Cr"], "cartesian_positions_angstrom": [[2.707, 7.591, -16.656], [8.456, 1.84, -16.641], [5.57, 1.843, -16.639], [5.566, 7.597, -16.618], [2.721, 1.823, -16.604], [5.576, 4.722, -16.587], [8.469, 7.58, -16.538], [2.69, 4.736, -16.634], [8.476, 4.713, -16.574], [1.267, 3.242, -15.365], [4.13, 3.245, -15.333], [1.254, 0.424, -15.283], [7.092, 6.074, -15.193], [6.983, 0.453, -15.16], [4.07, 6.22, -15.181], [7.038, 3.231, -15.174], [4.172, 0.379, -15.19], [1.29, 6.164, -15.143], [2.684, 7.628, -13.966], [5.69, 7.433, -13.891], [5.584, 1.885, -13.906], [8.514, 1.916, -13.825], [5.442, 4.694, -13.865], [0.005, 4.525, -13.795], [2.631, 1.946, -13.832], [8.433, 7.794, -13.681], [4.43, 0.185, -12.494], [2.278, 6.157, -11.787], [6.932, 2.091, -11.506], [6.418, 6.718, -11.366], [1.348, 1.908, -11.301], [6.531, 4.362, -10.059], [2.164, 4.158, -10.05], [2.08, 8.37, -9.964], [6.57, 0.126, -9.709], [4.356, 4.295, -8.489], [8.657, 4.362, -8.465], [4.244, 0.013, -8.432], [0.098, 8.605, -8.248], [4.314, 6.458, -6.914], [4.311, 2.17, -6.892], [0.004, 6.423, -6.82], [0.015, 2.214, -6.867], [6.478, 2.16, -5.344], [6.478, 6.478, -5.344], [2.16, 2.16, -5.344], [2.16, 6.478, -5.344], [6.478, 4.319, -3.818], [6.478, 0.0, -3.818], [2.16, 4.319, -3.818], [2.16, 0.0, -3.818], [0.0, 0.0, -2.29], [0.0, 4.319, -2.29], [4.319, 0.0, -2.29], [4.319, 4.319, -2.29], [0.0, 2.16, -0.764], [0.0, 6.478, -0.764], [4.319, 2.16, -0.764], [4.319, 6.478, -0.764], [2.16, 6.478, 0.764], [2.16, 2.16, 0.764], [6.478, 6.478, 0.764], [6.478, 2.16, 0.764], [2.16, 0.0, 2.29], [2.16, 4.319, 2.29], [6.478, 0.0, 2.29], [6.478, 4.319, 2.29], [4.319, 4.319, 3.818], [4.319, 0.0, 3.818], [0.0, 4.319, 3.818], [0.0, 0.0, 3.818], [4.319, 6.478, 5.344], [4.319, 2.16, 5.344], [0.0, 6.478, 5.344], [0.0, 2.16, 5.344], [6.449, 2.146, 6.853], [6.481, 6.51, 6.894], [2.188, 2.144, 6.853], [2.157, 6.511, 6.895], [2.199, 0.034, 8.445], [6.441, 0.034, 8.441], [2.138, 4.302, 8.398], [6.488, 4.304, 8.399], [-0.007, 3.411, 9.737], [-0.001, 0.351, 9.936], [4.311, 4.425, 9.912], [4.322, 0.25, 10.115], [2.657, 2.073, 12.074], [5.978, 2.079, 12.072], [2.65, 7.352, 12.09], [5.985, 7.347, 12.089], [-0.007, 4.74, 12.156], [-0.004, 1.907, 12.218], [5.687, 4.722, 12.287], [2.938, 4.725, 12.302], [-0.006, 7.607, 12.331], [4.32, 0.386, 13.112], [7.25, 0.404, 13.492], [1.388, 0.399, 13.507], [4.319, 3.318, 13.516], [4.318, 6.097, 13.522], [7.24, 3.317, 13.728], [1.39, 3.313, 13.718], [7.233, 6.101, 13.739], [1.402, 6.099, 13.728], [5.751, 1.831, 14.922], [2.875, 7.605, 14.909], [5.755, 7.603, 14.922], [2.88, 1.833, 14.911], [-0.003, 1.825, 15.03], [-0.006, 4.709, 15.041], [5.748, 4.715, 15.039], [2.885, 4.716, 15.047], [-0.003, 7.608, 15.043], [1.441, 0.393, 16.347], [1.447, 6.167, 16.411], [1.447, 3.26, 16.411], [7.19, 0.394, 16.33], [7.191, 6.166, 16.436], [7.191, 3.261, 16.429], [4.319, 0.392, 16.307], [4.319, 6.165, 16.327], [4.32, 3.258, 16.335], [-0.012, 1.824, 17.814], [-0.007, 7.601, 17.807], [-0.009, 4.711, 17.787], [5.75, 1.831, 17.763], [5.756, 7.604, 17.769], [5.751, 4.717, 17.785], [2.875, 1.832, 17.742], [2.878, 7.604, 17.746], [2.882, 4.716, 17.802], [7.185, 3.267, 19.211], [7.194, 0.391, 19.172], [7.186, 6.158, 19.216], [4.318, 3.257, 19.167], [4.32, 0.394, 19.174], [4.323, 6.156, 19.125], [1.442, 3.258, 19.171], [1.446, 0.397, 19.189], [1.437, 6.162, 19.148]]}}, {"contact_face": "(310)", "contact_strains_percent": [1.8, -3.5], "area_angstrom2": 37.3, "formula": "As17Cr40In14", "electron_barrier_eV": -0.51, "hole_barrier_eV": 0.76, "interface_energy_J_per_m2": 1.32, "rough_electron_barriers_at_the_semiconductors_upper_and_lower_faces_from_the_field_in_its_middle_eV": [-0.45, -0.58], "k_mesh": [4, 4, 1], "largest_force_eV_per_angstrom": 0.056, "relaxation_settled": true, "thickest_mixed_layer_angstrom": 0.0, "contact_atoms": 40, "contact_atoms_over_3.6_angstrom_from_the_semiconductors": 22, "structure_from_the_learned_potential": {"lattice_angstrom": [[4.319, 4.319, 0.0], [-4.319, 4.319, 0.0], [2.143, 1.871, 34.64]], "species": ["Cr", "Cr", "Cr", "Cr", "Cr", "Cr", "Cr", "Cr", "Cr", "Cr", "As", "As", "In", "In", "As", "As", "In", "In", "As", "As", "In", "In", "As", "As", "In", "In", "As", "As", "In", "In", "As", "As", "In", "In", "As", "As", "In", "In", "As", "As", "As", "Cr", "Cr", "Cr", "Cr", "Cr", "Cr", "Cr", "Cr", "Cr", "Cr", "Cr", "Cr", "Cr", "Cr", "Cr", "Cr", "Cr", "Cr", "Cr", "Cr", "Cr", "Cr", "Cr", "Cr", "Cr", "Cr", "Cr", "Cr", "Cr", "Cr"], "cartesian_positions_angstrom": [[0.002, 3.009, -12.832], [-2.862, 2.992, -12.822], [2.866, 2.993, -12.821], [-2.94, 5.58, -11.98], [2.941, 5.582, -11.978], [0.0, 5.599, -11.943], [0.002, 8.136, -11.08], [-1.365, 3.946, -11.01], [1.367, 3.949, -11.015], [-0.002, 2.269, -10.148], [-1.631, 6.396, -10.113], [1.632, 6.389, -10.11], [-0.005, 4.476, -8.478], [0.014, 8.589, -8.446], [0.003, 2.2, -6.973], [0.0, 6.514, -6.819], [-2.16, 2.16, -5.344], [2.16, 2.16, -5.344], [-2.16, 4.319, -3.818], [2.16, 4.319, -3.818], [4.319, 4.319, -2.29], [0.0, 4.319, -2.29], [0.0, 2.16, -0.764], [0.0, 6.478, -0.764], [-2.16, 2.16, 0.764], [2.16, 2.16, 0.764], [-2.16, 4.319, 2.29], [2.16, 4.319, 2.29], [4.319, 4.319, 3.818], [0.0, 4.319, 3.818], [0.0, 2.16, 5.344], [0.0, 6.478, 5.344], [2.159, 6.422, 6.865], [-2.16, 6.544, 6.847], [-2.161, 4.335, 8.284], [2.157, 4.309, 8.522], [-4.207, 4.326, 9.96], [-0.117, 4.326, 9.962], [-0.732, 2.221, 11.855], [0.714, 6.541, 11.858], [2.15, 2.18, 11.86], [-3.636, 4.673, 12.701], [-0.704, 4.673, 12.702], [2.149, 4.684, 12.774], [0.712, 3.016, 13.691], [-2.167, 3.043, 13.692], [-0.728, 7.336, 13.692], [-2.17, 5.613, 14.502], [0.718, 5.597, 14.514], [-0.738, 1.278, 14.515], [-3.608, 3.898, 15.452], [-0.734, 3.898, 15.452], [2.148, 3.898, 15.47], [-0.732, 6.503, 16.361], [2.147, 6.506, 16.367], [0.708, 2.184, 16.361], [0.706, 4.795, 17.254], [3.587, 4.795, 17.254], [-2.173, 4.795, 17.251], [2.146, 3.076, 18.168], [0.706, 7.394, 18.172], [-0.734, 3.075, 18.172], [-0.736, 5.677, 19.081], [2.145, 5.681, 19.085], [0.707, 1.358, 19.082], [0.708, 3.969, 19.975], [3.582, 3.969, 19.975], [-2.174, 3.966, 19.982], [2.145, 2.255, 20.872], [0.7, 6.574, 20.898], [-0.73, 2.254, 20.896]]}, "structure_relaxed_in_r2scan": {"lattice_angstrom": [[4.319, 4.319, 0.0], [-4.319, 4.319, 0.0], [2.15, 1.781, 34.652]], "species": ["Cr", "Cr", "Cr", "Cr", "Cr", "Cr", "Cr", "Cr", "Cr", "Cr", "As", "As", "In", "In", "As", "As", "In", "In", "As", "As", "In", "In", "As", "As", "In", "In", "As", "As", "In", "In", "As", "As", "In", "In", "As", "As", "In", "In", "As", "As", "As", "Cr", "Cr", "Cr", "Cr", "Cr", "Cr", "Cr", "Cr", "Cr", "Cr", "Cr", "Cr", "Cr", "Cr", "Cr", "Cr", "Cr", "Cr", "Cr", "Cr", "Cr", "Cr", "Cr", "Cr", "Cr", "Cr", "Cr", "Cr", "Cr", "Cr"], "cartesian_positions_angstrom": [[-0.001, 3.08, -12.862], [-2.867, 3.044, -12.825], [2.866, 3.044, -12.825], [-2.955, 5.624, -12.017], [2.954, 5.624, -12.017], [-0.001, 5.647, -11.941], [-0.001, 8.146, -11.049], [-1.373, 3.974, -11.053], [1.371, 3.975, -11.052], [-0.0, 2.22, -10.22], [-1.661, 6.41, -10.14], [1.659, 6.41, -10.14], [-0.001, 4.444, -8.543], [-0.002, 8.639, -8.43], [-0.0, 2.227, -6.916], [-0.0, 6.495, -6.846], [-2.16, 2.16, -5.344], [2.16, 2.16, -5.344], [-2.16, 4.319, -3.818], [2.16, 4.319, -3.818], [4.319, 4.319, -2.29], [0.0, 4.319, -2.29], [0.0, 2.16, -0.764], [0.0, 6.478, -0.764], [-2.16, 2.16, 0.764], [2.16, 2.16, 0.764], [-2.16, 4.319, 2.29], [2.16, 4.319, 2.29], [4.319, 4.319, 3.818], [0.0, 4.319, 3.818], [0.0, 2.16, 5.344], [0.0, 6.478, 5.344], [2.159, 6.405, 6.869], [-2.16, 6.546, 6.861], [-2.161, 4.324, 8.266], [2.157, 4.313, 8.539], [-4.183, 4.364, 9.974], [-0.141, 4.362, 9.975], [-0.75, 2.227, 11.888], [0.731, 6.547, 11.888], [2.15, 2.186, 11.832], [-3.636, 4.683, 12.711], [-0.701, 4.683, 12.711], [2.15, 4.683, 12.79], [0.713, 2.99, 13.71], [-2.169, 3.019, 13.749], [-0.732, 7.309, 13.71], [-2.169, 5.584, 14.524], [0.72, 5.568, 14.55], [-0.739, 1.25, 14.55], [-3.607, 3.863, 15.476], [-0.731, 3.863, 15.476], [2.15, 3.859, 15.482], [-0.726, 6.461, 16.376], [2.15, 6.46, 16.39], [0.706, 2.142, 16.376], [0.714, 4.752, 17.268], [3.585, 4.752, 17.268], [-2.169, 4.754, 17.263], [2.149, 3.044, 18.176], [0.712, 7.358, 18.17], [-0.732, 3.039, 18.17], [-0.729, 5.638, 19.095], [2.149, 5.65, 19.089], [0.708, 1.319, 19.095], [0.718, 3.945, 19.978], [3.581, 3.945, 19.978], [-2.17, 3.942, 19.99], [2.149, 2.23, 20.87], [0.705, 6.55, 20.881], [-0.726, 2.231, 20.881]]}}], "notes_on_the_results": {"notes": ["in cells 1 and 2 the two interfaces together are rich in the semiconductor's anions, as the search could choose among a face's endings and add atoms; a real contact with fewer to draw on could have another barrier", "at electron barriers under 0.11 eV the Fermi level is inside r²SCAN's own conduction band, whose electrons may hold the barrier up", "the search could add or remove atoms at the chemical potentials given, as if from a reservoir, and the interface energy includes what that gained; had the two crystals been their only source, with pure elements left over, the same cells would give 1.66 J/m², or less if those elements reacted in turn"]}, "run_times": ["structure search with the learned potential PET-MAD, 6 runs (71 to 158 atoms): 413 to 1,372 s each on 16 vCPUs (AMD EPYC, Intel Xeon).", "r²SCAN relaxation in our DFT code, 2 runs (71 to 141 atoms): 72 to 301 s each on 16 vCPUs (AMD EPYC, Intel Xeon).", "r²SCAN single point in our DFT code (141 atoms): 367 s on 60 vCPUs (AMD EPYC).", "r²SCAN single point in our DFT code (71 atoms): 72 s on 16 vCPUs (AMD EPYC)."]}